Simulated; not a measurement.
{"formula": "CaSi7N10", "space_group": "Pc", "property": "refractive index and optical absorption", "method": {"name": "r²SCAN by independent particles, moved to HSE06's gap, without excitons, local fields, phonons or spin–orbit coupling", "program": "dft", "known_error": "In our tests on 54 crystals with direct gaps over 1.2 eV, it missed the refractive index measured below the gap by 3% on average, while Abbe numbers were about a quarter too high, and absorption near the edge was often only half the measured."}, "notes": ["The remaining notes are on the crystal's structure and ground state.", "The gap in r²SCAN is typically 20 to 30% too narrow, by our tests."], "values": {"refractive_index_at_long_wavelengths": 1.93, "electronic_permittivity": 3.73, "refractive_index_at_589_nm": 1.96, "refractive_index_at_589_nm_by_polarisation": {"nearly perpendicular to the ab plane": 1.95, "along b": 1.96, "at 6° from a": 1.97}, "birefringence_at_long_wavelengths": 0.018, "birefringence_at_589_nm": 0.02, "abbe_number": 43, "onset_of_direct_absorption_at_1_per_μm_eV": 5.65, "onset_above_band_gap_eV": 0.56, "onset_of_direct_absorption_at_10_per_μm_eV": 6.03, "direct_absorption_at_589_nm_per_μm": 0, "efficiency_of_an_ideal_solar_cell_0.5_μm_thick_by_direct_absorption_percent": 0.0}, "structure": {"cell": {"a": 6.811, "b": 6.754, "c": 9.602, "beta": 105.55}, "sites": [["Ca", "2a", -0.0026, 0.0087, -0.0032], ["Si", "2a", 0.0594, 0.3735, 0.3113], ["Si", "2a", 0.246, 0.369, 0.63], ["Si", "2a", 0.3701, 0.0238, 0.2949], ["Si", "2a", 0.4254, 0.371, 0.9337], ["Si", "2a", 0.5564, 0.0251, 0.6047], ["Si", "2a", 0.6133, 0.3791, 0.238], ["Si", "2a", 0.7995, 0.3963, 0.5471], ["N", "2a", 0.0244, 0.3765, 0.4896], ["N", "2a", 0.1563, 0.1502, 0.288], ["N", "2a", 0.2079, 0.4214, 0.7975], ["N", "2a", 0.3408, 0.1339, 0.6449], ["N", "2a", 0.413, 0.4613, 0.098], ["N", "2a", 0.4565, 0.1182, 0.95], ["N", "2a", 0.5868, 0.1298, 0.2555], ["N", "2a", 0.6231, 0.4979, 0.397], ["N", "2a", 0.7522, 0.1641, 0.5928], ["N", "2a", 0.8312, 0.4229, 0.1831]], "relaxed_in": "r²SCAN", "starting_structure": "a calculated one from the Materials Project"}, "ground_state": {"method": "r²SCAN", "program": "dft", "energy_above_hull_meV_per_atom": 54, "magnetic_order": "none"}, "notes_on_the_results": {"notes": ["Every transition is moved up by 0.80 eV, which makes the least direct gap 5.22 eV, as in HSE06. The band gap in HSE06 is 5.10 eV, and without phonons nothing is absorbed between the two.", "The transition across r²SCAN's least direct gap, at Γ, is weak: its Kane energy 2|p|²/m is 0.03 eV, as a mean over polarisations. The first transition at that point whose mean Kane energy is 1 eV or more lies 0.89 eV higher.", "Direct absorption that is under 1 per μm, but can still matter in a thick piece, begins at the least direct gap of 5.22 eV.", "Some polarisation reaches 1 per μm at 5.47 eV, and at 5.77 eV all of them do, a spread of 0.30 eV. The first polarisation lies nearly perpendicular to the ab plane and the last along b, 90° apart.", "Up to 12 eV, the mean ε₂, smoothed, has a peak of 3.9 at 8.4 eV.", "The onsets share the error of HSE06's gap. In our tests on crystals other than halides to which it gave 4 to 6 eV, HSE06 missed 14 measured band gaps by 0.4 eV on average, nearly always too narrow, and 28 edges of absorption by as much, either way."]}, "run_times": {"this_property": ["HSE06 single point with band energies (36 atoms, 12 k-points, bands at 6 k-points): 44 s on 16 vCPUs (AMD EPYC).", "r²SCAN single point with independent-particle optics, 2 runs (36 atoms, 40 k-points): 28 s (1 k-point for the optics, 68 empty bands) and 6.8 min (107 empty bands) on 16 vCPUs (AMD EPYC).", "Together these used 2.1 vCPU-hours."]}}